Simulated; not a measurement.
{"film": "amorphous In–Ga–Zn oxide (In:Ga:Zn = 1:1:2)", "defect": "one added H", "method": "Plane-wave PAW DFT in VASP 6.6.1, with the potentials In_d, Ga_d_GW, Zn, O and H, at 450 eV, in a periodic amorphous cell of about 72 metal atoms, made self-consistent at the one k-point (¼, ¼, ¼). Each run begins with a rough one in PBEsol, which in a charged cell gives a BRMIX warning, as it starts from neutral atoms. Every run is a single point at a structure that r²SCAN relaxed in our DFT code, in a cell that a learned potential had quenched. A defect's structure is a minimum from a search about one site. It needn't be the lowest there, nor its charge the stable one. The cell has one defect for about 100 O, and a uniform background cancels any charge. Its O are matched to the perfect film's by the least movement, which also names any vacant site, and a distance from the defect is from the nearest of that site and its H. r²SCAN and LAK are meta-GGAs, and HSE06 is a screened hybrid. A quadrupole coupling, as NMR sees it, is C_Q = eQV_zz/h, where V_zz is the largest principal value in size of the electric field gradient at the nucleus, with the atoms at rest and no spin. η is that tensor's asymmetry, from 0 to 1, and near 1 the sign of C_Q means little. Q is 2.85783 for ²H, −25.58 for ¹⁷O, 772 for ¹¹⁵In, 107 for ⁷¹Ga and 122 for ⁶⁷Zn, in mb (Pyykkö, Mol. Phys. 116, 1328, 2018), the last good to 8%. The cores are frozen, so their polarisation is left out. The atoms described are any H, any hydroxyl's O, the nearest metal to any H on metal and, where electrons are trapped, the nearby metal or pair of metals whose spheres gain most s electrons in r²SCAN. Beside an H, those must also match the metals that hold the electrons in our DFT code. If that leaves no O or no metal, the most changed one is added, which is that within 4 Å whose 1s level the defect moves most, up or down. In, Ga and Zn count as bonded to O within 2.65, 2.35 and 2.5 Å, and to H within 2.45, 2.2 and 2.25, and H to O within 1.3.", "film's_making": "The film is modelled by 8 cubic, periodic and stoichiometric cells of 162 atoms, with no surface and no hydrogen of their own. A learned potential cooled each from a melt, at 30 K/ps from 1,900 to 700 K, at no pressure. Most compositions were cooled more slowly, but those like this one then tend to crystallise. r²SCAN relaxed the cells to zero pressure, though a cube keeps a shear stress of about 1 GPa, and aged them: it put a vacancy (neutral, and +2) or a proton at each O, or a hydride beside each metal atom, relaxed, undid that and relaxed again, and kept any form that was over 0.04 eV lower with no O–O or metal–metal bond. A wider search can still find lower ones. A sputtered or ALD film isn't made so, and its structure may differ.", "known_errors": "Against PySCF's r²SCAN with all electrons in 11 small molecules, the gradients at In, Ga and Zn were on average 10 to 12% too small with the usual potentials, and 2 to 4% with semicore ones, which free the next s and p shells. With either they were about 4% too small at O, and 3% too large at H. In four cells of amorphous InGaZnO₄, semicore potentials raised In's by 10%, Ga's by 9% and Zn's by 4%. No value here is corrected for that. In five defects' cells with the usual potentials, a cutoff of 600 eV or four k-points moved an element's in r²SCAN by under 1% on average. No larger cell was tried, and no second code has repeated a film.", "lab_check": "Against seven measured couplings of Zn, Ga and O in crystalline oxides and hydroxides, r²SCAN's median miss was 20%, which misses our bar of 15%, LAK's 20% and HSE06's 18%. r²SCAN's were 20 to 26% too small at three Ga, 43% at the one Zn, and up to 17% too large at three O. With semicore potentials, which we tried afterwards, its median miss was 18%. We found none at In or H, or in a film.", "series": "Quadrupole couplings: added H atoms in amorphous In–Ga–Zn oxide (In:Ga:Zn = 1:1:2)", "cell": {"name": "cell 1, site 112", "atoms_with_no_defect": "In18 Ga18 Zn36 O90", "side_Å": 12.81, "film's_density_g/cm³": 5.67}, "charge": "+1", "hydrogen_is": "a hydroxyl", "atoms_within_4_Å_of_the_defect_or_described_below,_by_their_numbers_in_this_cell,_xyz_in_Å": "H 162: 0.00 0.00 0.00; O 120: 0.26 -0.82 -0.46; O 85: -1.14 1.03 0.90; Zn 70: 1.78 -1.29 0.68; In 13: -1.78 1.45 -1.04; Zn 44: -2.20 -0.70 1.17; In 5: 0.22 -0.79 -2.59; O 155: 1.82 0.01 2.08; O 112: -0.28 1.34 -2.44; O 110: -3.04 -0.31 -0.60; Zn 46: 0.35 -0.14 3.14; O 122: -1.52 -2.41 1.67; O 78: 3.41 -0.84 -0.29; In 17: -1.08 2.58 2.20; Zn 48: 3.49 1.10 0.01; O 88: -0.47 3.57 -0.94; O 86: 1.60 -3.26 0.88; O 154: -1.70 -1.21 -3.20; Ga 26: -0.25 -3.62 1.19; O 150: 0.55 -2.90 -2.50; Zn 38: -2.89 -1.90 -1.85", "nuclei": [{"nucleus": "²H of atom 162", "is": "a hydroxyl's H", "neighbours_(and_how_many_O_each_metal_has)": "nearest O at 0.979 and 1.78 Å; its O has Zn at 1.96 Å (4 O), In at 2.13 Å (5 O)", "C_Q_MHz": {"r²SCAN": 0.247, "LAK": 0.245, "HSE06": 0.248}, "η": {"r²SCAN": 0.1, "LAK": 0.1, "HSE06": 0.1}}, {"nucleus": "¹⁷O of atom 120", "is": "a hydroxyl's O", "neighbours_(and_how_many_O_each_metal_has)": "Zn at 1.96 Å (4 O), In at 2.13 Å (5 O); H at 0.979 Å", "from_the_defect_Å": 0.98, "in_the_perfect_film": "Zn at 1.91 Å (4 O), In at 2.05 Å (5 O), In at 2.26 Å (6 O)", "moved_from_there_Å": 0.43, "in_the_perfect_film_in_r²SCAN": {"C_Q_MHz": 3.68, "η": 0.61}, "C_Q_MHz": {"r²SCAN": -5.45, "LAK": -5.66, "HSE06": -5.55}, "η": {"r²SCAN": 0.96, "LAK": 0.83, "HSE06": 0.99}}, {"nucleus": "⁶⁷Zn of atom 38", "is": "the most changed metal within 4 Å", "neighbours": "O at 1.93, 2.02, 2.02 and 2.03 Å; nearest metal Zn at 2.93 Å", "from_the_defect_Å": 3.92, "in_the_perfect_film": "O at 1.85, 1.87 and 1.93 Å; nearest metal Zn at 2.90 Å", "moved_from_there_Å": 0.73, "in_the_perfect_film_in_r²SCAN": {"C_Q_MHz": 51.7, "η": 0.41}, "C_Q_MHz": {"r²SCAN": 17.0, "LAK": 17.3, "HSE06": 17.4}, "η": {"r²SCAN": 0.6, "LAK": 0.6, "HSE06": 0.63}}], "other_atoms_within_4_Å": {"columns": "the atom (and its neighbours), its distance from the defect in Å, C_Q in MHz in the perfect film in r²SCAN, the same here in r²SCAN, LAK and HSE06, and η here in r²SCAN", "rows": ["O 85 (In2Zn, was In2Zn2) 1.78 4.49 4.02 3.69 4.27 0.86", "Zn 70 (4 O) 2.30 15.9 -9.2 -9.3 -9.8 0.58", "In 13 (5 O, was 6 O) 2.52 221 244 240 258 0.77", "Zn 44 (4 O) 2.59 23.5 20.3 20.7 -20.8 0.97", "In 5 (5 O) 2.72 102 196 194 206 0.66", "O 155 (Zn3) 2.76 4.55 4.04 3.72 4.19 0.04", "O 112 (In2Ga) 2.80 4.10 5.54 4.98 5.85 0.21", "O 110 (InZn3) 3.11 1.59 -1.37 -1.38 -1.41 0.71", "Zn 46 (3 O, was 4 O) 3.16 -35.1 55.0 55.8 55.7 0.50", "O 122 (InGaZn) 3.30 4.48 4.46 4.06 4.70 0.63", "O 78 (InZn3) 3.52 -1.66 1.24 1.22 1.29 0.20", "In 17 (4 O) 3.56 -335 -350 -348 -378 0.39", "Zn 48 (4 O) 3.66 31.5 31.2 31.7 31.6 0.75", "O 88 (In2GaZn) 3.72 -1.92 2.83 2.69 2.91 0.51", "O 86 (InGaZn2) 3.73 1.59 -1.61 -1.49 -1.70 0.78", "O 154 (In2Zn) 3.82 5.37 5.89 5.43 6.16 0.08", "Ga 26 (4 O) 3.82 -17.3 -18.0 -17.9 -18.9 0.88", "O 150 (In3) 3.86 5.81 5.38 4.96 5.67 0.21"]}, "run_times": ["r²SCAN ground state, with core levels and field gradients, in VASP, 2 runs (162 to 163 atoms): 581 to 826 s each on 16 vCPUs (AMD EPYC).", "LAK ground state, with core levels and field gradients, in VASP (163 atoms): 840 s on 16 vCPUs (AMD EPYC).", "HSE06 ground state, with core levels and field gradients, in VASP (163 atoms): 4,019 s on 16 vCPUs (AMD EPYC)."]}